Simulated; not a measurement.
{"formula": "La3Ag3Zn", "space_group": "C2/m", "property": "Bader charges", "method": {"name": "r²SCAN, with Bader's analysis of the density", "program": "our DFT code", "known_error": "In our tests on over 100 crystals, our DFT code's and VASP's mean charges of an element differed by 0.01 e in the median, and by about 0.3 e at most, in perchlorates, where our DFT code's match a calculation with all the electrons."}, "notes": ["Sites are numbered by element in the order of the structure's list, and are given only where an element's atoms differ by 0.05 e or more.", "A Bader charge is not an oxidation state: in a salt it's usually smaller, and in an alloy it also counts how the atoms share the space.", "Our own script averages the atoms' charges, and gives any maximum of the density on a bond between two like atoms of a non-metal or metalloid to those atoms.", "Electrons between the atoms, as in an electride, count as an atom's unless the density has a maximum there."], "caution": "The crystal's structure or ground state is in some doubt; see the notes after the results.", "structure": {"cell": {"a": 10.982, "b": 4.52, "c": 15.818, "beta": 108.08}, "sites": [["La", "4i", 0.0448, 0, 0.3942], ["La", "4i", 0.1045, 0, 0.9199], ["La", "4i", 0.2521, 0, 0.2368], ["Ag", "4i", 0.3625, 0, 0.4562], ["Ag", "4i", 0.3917, 0, 0.9216], ["Ag", "4i", 0.4573, 0, 0.7607], ["Zn", "4i", 0.2519, 0, 0.6064]], "relaxed_in": "r²SCAN", "starting_structure": "a calculated one from the Alexandria database"}, "values": {"mean_charges_e": {"La": 1.29, "Ag": -1.14, "Zn": -0.44}, "charges_of_unlike_sites_e": {"La1": 1.36, "La2": 1.25, "La3": 1.25, "Ag1": -0.9, "Ag2": -1.25, "Ag3": -1.28}, "mean_basin_volumes_Å3": {"La": 26.6, "Ag": 28.9, "Zn": 20.2}}, "ground_state": {"method": "r²SCAN", "program": "our DFT code", "energy_above_hull_meV_per_atom": 26, "magnetic_order": "ferromagnetic", "kind_of_order_is_decided_in_this_method": false}, "notes_on_the_results": {"notes": ["The remaining notes are on the crystal's structure and ground state.", "The magnetic order is undecided, since a rougher run with opposed spins, which are slight within the atomic spheres, ended near or below parallel spins and wasn't followed up. DFT often gives a metal weak moments that the real one lacks, so this one's may not be real."]}, "run_times": {"this_property": ["Our DFT code, r²SCAN single point with Bader charges, 2 runs (14 atoms, 288 k-points, spin-polarised): 1.7 to 4.7 min each on 16 vCPUs (AMD EPYC)."]}}